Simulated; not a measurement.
{"formula": "WS2", "space_group": "P6_3/mmc", "property": "a dopant's or impurity's charge states, levels and formation energy", "of": {"defect": "interstitial Ni"}, "series": ["Guests between the atoms in WS2 (P6_3/mmc)", "Ni between the atoms in different crystals"], "results": {"r²SCAN+rVV10": {"method": {"name": "r²SCAN+rVV10 supercell at one k-point, searched from several starting structures in PBEsol, corrected for its size, and set against HSE06's band edges, with the energies of the states that are stable or nearly so from a larger supercell of 114 atoms at four k-points", "program": "VASP 6.6.1 for the supercells and the alignment of the band edges, and our DFT code for the host's permittivities, gap in HSE06 and competing phases, with our own scripts for the search, the relaxations and the size correction", "known_error": "As it's run here, against 10 measured levels of interstitials (all in Si or Ge), this method was 0.08 eV off on average, or 7% of the gap (18% at worst), where guessing mid-gap is 27% off. Any that it didn't find in the gap (2) count as at its edge. That passed our mark. The tests of the method as it's run here weren't blind: the calculation, and our rules for which values count, were refined after results on those cases had been seen, though nothing was fitted to them. Formation energies were checked only for 8 interstitial 3d metals in Si, and were 0.43 eV (16%) from measured ones on average, and mostly too low.", "formation_energies": "They are VASP's, all raised by 0.03 eV, which is our DFT code's difference from it on single points at a charge of 0, each with its own elements. That is because VASP's PAW files here are lighter."}, "values": {"host_band_gap_in_HSE06_eV": 1.58, "stable_charges": [1, 0], "further_charges_may_be_stable": true, "transition_levels": [{"charges": "+1/0", "above_valence_band_eV": 0.1, "below_conduction_band_eV": 1.48}], "formation_energy_with_fermi_level_at_valence_band_top_eV": {"+2": 1.13, "+1": 0.54, "0": 0.64}, "formation_energy_with_fermi_level_in_mid_gap_eV": 0.64, "growth_for_these_energies": {"favours_the_defect": "most", "chemical_potentials_from_elements_at_0_K_eV": {"Ni": 0.0}, "in_equilibrium_with": ["elemental Ni"]}, "unpaired_electrons": {"+1": 1, "0": 0}}, "bader_charges": {"method": "Bader's partition of r²SCAN+rVV10's density in our DFT code, on VASP's structures and spins, in units of e. They are usually much smaller than formal charges.", "by_the_cell's_charge": {"+1": {"guest": 0.48, "nearest_neighbours": [{"element": "S", "count": 4, "mean_charge": -0.77, "in_the_perfect_crystal": -0.73}]}, "0": {"guest": 0.39, "nearest_neighbours": [{"element": "S", "count": 4, "mean_charge": -0.78, "in_the_perfect_crystal": -0.73}]}}}, "second_code": {"method": "Our DFT code repeated the stable states in r²SCAN+rVV10 as single points on VASP's structures and spins, with its own PAW files and its own energies of the elements. It then searched each for a lower electronic state, with the spin free and the atoms held. The structures, the band edges, any change in a larger supercell and any hydrogen-like estimate are taken from the first calculation, so those aren't checked.", "levels_above_valence_band": {"(+1/0)": {"VASP_eV": 0.1, "dft_eV": 0.1, "difference_as_percent_of_the_gap": 0.2}}, "formation_energy_from_the_elements_in_mid_gap": {"VASP_eV": 0.61, "dft_eV": 0.64, "difference_as_percent": 5.2}, "search_by_charge": {"+1": "It found no state more than 0.05 eV lower.", "0": "It found no state more than 0.05 eV lower."}}, "g0w0": {"method": "Our DFT code ran G₀W₀ from r²SCAN, without spin–orbit coupling, on the host's own cell, with a k-mesh of 5×5×2, and on the defect's closed shells, with the supercell's 54 sites and one k-point. A closed shell's quasiparticle gives the level with the atoms held, and our own code corrects that for the cell's size, taking its charge as a point. It also adds the change that treating the layers as dielectric slabs makes to r²SCAN+rVV10's level in that cell. VASP's energy of the relaxation that follows is added where an electron leaves, and subtracted where one arrives. A level that takes several electrons at once is the mean of its steps. These levels weren't converged in the cell's size or checked against measurements, and a d or f level can depend strongly on the functional from which G₀W₀ starts.", "host's_gap_eV": 1.58, "levels": {"(+1/0)": {"r²SCAN+rVV10's_level_as_percent_of_HSE06's_gap": 6, "G₀W₀'s_level_above_its_valence_band_eV": 0.01, "as_percent_of_its_gap": 0, "steps": [{"from_charge": 0, "to_charge": 1, "G₀W₀'s_level_with_the_atoms_held_eV": 0.0, "r²SCAN+rVV10's_relaxation_energy_eV": 0.02, "change_in_a_larger_supercell_eV": -0.02}]}}}}, "HSE06": {"method": {"name": "HSE06 supercell at one k-point, with the atoms relaxed from where r²SCAN+rVV10 left them after a search in PBEsol, and also from where the other hybrid did, and corrected for its size, with r²SCAN+rVV10's changes of energy in a larger supercell of 114 atoms at four k-points", "program": "Our DFT code, after the semilocal runs in VASP 6.6.1, with our own scripts for the search, the relaxations and the size correction", "known_error": "As it's run here, against 9 measured levels of interstitials (all in Si or Ge), this method was 0.13 eV off on average, or 12% of the gap (28% at worst), where guessing mid-gap is 26% off. Any that it didn't find in the gap (2) count as at its edge. That missed our pass mark, since it lacked over a fifth of the levels. It gave no value for 1 more. The tests of the method as it's run here weren't blind: the calculation, and our rules for which values count, were refined after results on those cases had been seen, though nothing was fitted to them."}, "values": {"host_band_gap_eV": 1.59, "stable_charges": [1, 0], "further_charges_may_be_stable": true, "transition_levels": [{"charges": "+1/0", "above_valence_band_eV": 0.39, "below_conduction_band_eV": 1.2}], "capture_of_a_carrier": {"check_of_the_relaxation_energy": {"method": "r²SCAN+rVV10 in VASP, on its own structures, corrected for each cell's size", "in_the_first_supercell_at_one_k_point_eV": 0.02, "in_114_atoms_with_four_k_points_eV": 0.02}, "charge_before": 1, "captures": "electron", "zero_phonon_line_eV": 1.2, "relaxation_energy_eV": 0.16, "mean_phonon_energy_meV": 38, "huang_rhys_factor": 4.2, "classical_barrier_to_nonradiative_capture_eV": 1.71, "emission_peak_if_radiative_eV": 1.04, "emission_width_at_300_K_eV": 0.23}}}, "DD-RSH-CAM": {"method": {"name": "DD-RSH-CAM supercell at one k-point, with the atoms relaxed from where r²SCAN+rVV10 left them after a search in PBEsol, and corrected for its size, with r²SCAN+rVV10's changes of energy in a larger supercell of 114 atoms at four k-points", "program": "Our DFT code, after the semilocal runs in VASP 6.6.1, with our own scripts for the search, the relaxations and the size correction", "known_error": "As it's run here, against 9 measured levels of interstitials (all in Si or Ge), this method was 0.23 eV off on average, or 20% of the gap (54% at worst), and mostly too high, where guessing mid-gap is 26% off. Any that it didn't find in the gap (2) count as at its edge. That missed our pass mark, since it lacked over a fifth of the levels. It gave no value for 1 more. The tests of the method as it's run here weren't blind: the calculation, and our rules for which values count, were refined after results on those cases had been seen, though nothing was fitted to them."}, "values": {"host_band_gap_eV": 1.62, "stable_charges": [1, 0], "further_charges_may_be_stable": true, "transition_levels": [{"charges": "+1/0", "above_valence_band_eV": 1.54, "below_conduction_band_eV": 0.08}]}}}, "agreement": "The functionals r²SCAN+rVV10, HSE06 and DD-RSH-CAM agree that this defect can turn positive (a donor level), and that it is stable at a charge of +1 and 0. A level counts here however deep it is, and needn't dope the crystal. Further charges may be stable in each. The one level that can be compared is (+1/0): r²SCAN+rVV10, HSE06 and DD-RSH-CAM put it 6%, 25% and 95% of the way up their gaps, and differ by 89% of the gap. These results aren't independent: the hybrids start from r²SCAN+rVV10's structures and spins, or from each other's, and try no other charge, and r²SCAN+rVV10 takes HSE06's band edges.", "formation_energy_from_the_elements_in_mid_gap": {"about": "The guest comes from its element at 0 K, and any atom that it replaces returns to its own, so no compound limits their chemical potentials. The Fermi level is in the middle of HSE06's gap, and each method has its own lowest charge there. The elements have r²SCAN's structures and magnetic orders in each method, but for weak moments and moves worth under 0.05 eV, and any change that r²SCAN found in a larger supercell is added in each. Unless it's noted otherwise, the r²SCAN and rev-vdW-DF2 values are VASP's, shifted by our DFT code's difference from it on single points in r²SCAN. The HSE06 value comes from the same code and supercells as its levels, with no dispersion forces. The rev-vdW-DF2 value comes from single points in VASP on r²SCAN's structures and spins, at each charge within 0.5 eV of the lowest in r²SCAN. HSE06's and rev-vdW-DF2's formation energies haven't been checked against measurements. HSE06's value rests on elemental Ni, and a hybrid is poorly suited to a magnetic metal.", "r²SCAN+rVV10": {"program": "VASP, shifted towards our DFT code", "charge": 0, "energy_eV": 0.64}, "HSE06": {"program": "our DFT code", "charge": 0, "energy_eV": 0.76, "by_charge_with_fermi_level_at_valence_band_top_eV": {"+1": 0.37, "0": 0.76}}, "rev-vdW-DF2": {"program": "VASP, shifted towards our DFT code", "charge": 0, "energy_eV": 0.67}, "agreement": {"on_the_sign": "they agree", "spread_eV": 0.12, "spread_as_percent_of_the_mean_size": 17}}, "explaining_quantities": {"about": "These are for the first supercell, and the charges that came out stable, except those whose energy is only an estimate. Each functional relaxes from the last one's structure, and stops once it's predicted to gain under 8 meV more (16 in r²SCAN, after its first step), so distances may be a few hundredths of an Å off its own minimum, or still the last one's. One k-point can split bonds that should be equal, by as much as 6% for a soft centre in a narrow gap, and so a splitting of that size doesn't show a real distortion. A guest's move off its site may be false too. Orbitals are Kohn–Sham ones at the supercell's one k-point, which misses the band edges, and count from that functional's own valence-band top with no correction for the cell's charge, so they aren't transition levels. The nearest atoms needn't all be bonded.", "host_band_edges_on_r²SCAN+rVV10's_structure_with_the_mean_potentials_aligned": {"r²SCAN+rVV10": {"valence_band_top_eV": 0.0, "conduction_band_bottom_eV": 1.15}, "HSE06": {"valence_band_top_eV": -0.25, "conduction_band_bottom_eV": 1.33}}, "host_static_permittivity_in_r²SCAN_principal_values": [5.4, 13.3, 13.3], "r²SCAN+rVV10": {"moments_and_shares": "within VASP's atomic spheres", "by_charge": {"+1": {"no_atom_moved_in_this_functional": true, "nearest_atoms_Å": {"S": [2.11, 2.14, 2.15, 2.16], "W": [2.6]}, "largest_move_of_a_host_atom_Å": 0.07, "the_cell's_moment_μB": 1, "moment_on_the_guest_μB": 0.37, "highest_filled_orbital": {"eV": -0.27, "percent_on_the_guest": 10}, "lowest_empty_orbital": {"eV": 0.01, "percent_on_the_guest": 30}}, "0": {"no_atom_moved_in_this_functional": true, "nearest_atoms_Å": {"S": [2.11, 2.14, 2.16, 2.16], "W": [2.58]}, "largest_move_of_a_host_atom_Å": 0.08, "the_cell's_moment_μB": 0, "highest_filled_orbital": {"eV": -0.02, "percent_on_the_guest": 28}, "lowest_empty_orbital": {"eV": 1.51, "percent_on_the_guest": 3}}}}, "HSE06": {"moments_and_shares": "Hirshfeld's and Voronoi's, in our DFT code", "by_charge": {"+1": {"nearest_atoms_Å": {"S": [2.15, 2.21, 2.22, 2.22]}, "largest_move_of_a_host_atom_Å": 0.12, "the_cell's_moment_μB": 1, "moment_on_the_guest_μB": 0.8, "highest_filled_orbital": {"eV": -0.39, "percent_on_the_guest": 2}, "lowest_empty_orbital": {"eV": 1.18, "percent_on_the_guest": 35}}, "0": {"no_atom_moved_in_this_functional": true, "nearest_atoms_Å": {"S": [2.12, 2.15, 2.16, 2.16], "W": [2.58]}, "largest_move_of_a_host_atom_Å": 0.08, "the_cell's_moment_μB": 0, "highest_filled_orbital": {"eV": -0.06, "percent_on_the_guest": 21}, "lowest_empty_orbital": {"eV": 1.96, "percent_on_the_guest": 2}}}}, "DD-RSH-CAM": {"moments_and_shares": "Hirshfeld's and Voronoi's, in our DFT code", "by_charge": {"+1": {"nearest_atoms_Å": {"S": [2.17, 2.24, 2.25, 2.25]}, "largest_move_of_a_host_atom_Å": 0.17, "the_cell's_moment_μB": 1, "moment_on_the_guest_μB": 0.94, "highest_filled_orbital": {"eV": -0.38, "percent_on_the_guest": 1}, "lowest_empty_orbital": {"eV": 1.69, "percent_on_the_guest": 11}}, "0": {"nearest_atoms_Å": {"S": [2.12, 2.15, 2.17, 2.17], "W": [2.58]}, "largest_move_of_a_host_atom_Å": 0.08, "the_cell's_moment_μB": 0, "highest_filled_orbital": {"eV": -0.02, "percent_on_the_guest": 22}, "lowest_empty_orbital": {"eV": 2.0, "percent_on_the_guest": 2}}}}}, "structure": {"host": {"relaxed_in": "r²SCAN+rVV10", "relaxed_by": "our DFT code", "cell": {"a": 3.17, "c": 12.494}, "sites": [["W", "2c", "1/3", "2/3", 0.25], ["S", "4f", "1/3", "2/3", 0.6249]], "starting_structure": "a measured one from the Crystallography Open Database"}, "defect_in_r²SCAN+rVV10": {"supercell_vectors_Å": [[9.511, 0.0, 0.0], [4.756, 8.237, 0.0], [0.0, 0.0, 12.494]], "the_16_nearest_atoms_from_the_guest_by_charge_Å": {"+1": [["S", 0.01, 0.0, -2.11], ["S", -1.63, -0.94, 1.03], ["S", 0.02, 1.89, 1.03], ["S", 1.65, -0.93, 1.03], ["W", 0.0, 0.0, 2.6], ["S", -3.16, 0.0, -2.07], ["S", -1.58, -2.74, -2.07], ["S", -1.58, 2.75, -2.07], ["S", 1.6, -2.74, -2.07], ["S", 3.18, 0.0, -2.08], ["S", 1.59, 2.75, -2.07], ["S", 0.01, -3.65, 1.05], ["S", -3.16, 1.84, 1.05], ["S", 3.18, 1.84, 1.05], ["W", -1.58, -0.92, -3.64], ["W", 0.01, 1.86, -3.64]], "0": [["S", 0.01, 0.01, -2.11], ["S", -1.64, -0.94, 1.01], ["S", 0.02, 1.91, 1.01], ["S", 1.67, -0.93, 1.01], ["W", 0.01, 0.0, 2.58], ["S", -3.16, 0.0, -2.1], ["S", -1.57, -2.74, -2.1], ["S", -3.16, 1.84, 1.05], ["S", 0.02, -3.65, 1.05], ["S", -1.57, 2.75, -2.1], ["S", 1.6, -2.74, -2.1], ["S", 1.6, 2.75, -2.1], ["S", 3.18, 0.0, -2.1], ["S", 3.19, 1.84, 1.05], ["W", -1.58, -0.91, -3.66], ["W", 1.62, -0.91, -3.66]]}}}, "notes": {"on all the methods": ["Charges from +4 to 0 were calculated, in a supercell of 54 atoms whose images lie 9.5 Å apart. There, at one mean-value k-point, away from Γ, VASP relaxed 52 defect structures with PBEsol, and then, with r²SCAN+rVV10, the best at each charge that the defect held. A relaxation stops, often at its first step in the second functional, once it is predicted to gain under 4 meV more in the first or 8 meV in the second (16 after its first step), and that gain is counted. One that runs out of steps may have up to 50 meV left. The size correction (after Kumagai and Oba) uses a static permittivity of 5.4 to 13.3 by axis. That correction takes the crystal as uniform, and served for the search's comparisons of sites, structures and spins in PBEsol and r²SCAN+rVV10, and for relaxation energies. For the formation energies and levels it was then replaced, in each functional and supercell, by a like correction for a Gaussian charge in a stack of dielectric slabs, one for each layer, with 0.8 Å of vacuum between them and the same overall permittivities. That includes a dipole across the nearest gap between layers, whose size was matched to the far atoms' potentials. None of the tests against measurements used the slabs. Of the structures in PBEsol, 24 began from random places, at charges of +1 and 0. Where PBEsol left other forms near the best there, the lowest few were relaxed in r²SCAN+rVV10 too. That stage found no clearly lower state that is counted.", "Only its likeliest places and some random ones were calculated, so a lower one may have been missed.", "A guest that takes a host atom's site, and leaves that atom between the others, can count as this defect too, but the search often misses such forms. The values aren't compared with those of the two as separate defects, which may cost less.", "Only the nearest neighbours are listed, so longer bonds may be left out.", "Every value leaves out spin–orbit coupling, which in r²SCAN+rVV10 narrows the host's gap by 0.05 eV (4%).", "The host was relaxed with its symmetry kept. On a coarser k-mesh that both codes took, VASP's gap with the supercell's PAW files differs from our DFT code's in HSE06 by +0.033 eV (+2.1%), and in DD-RSH-CAM by +0.042 eV (+2.6%). The conduction-band bottom is set by our DFT code's gap, so depths below it from VASP's cells would change by as much against VASP's own.", "DD-RSH-CAM's share of exact exchange comes from the electronic permittivity in r²SCAN, and wasn't made self-consistent. Fitted to the screening in the random-phase approximation on r²SCAN's bands, its inverse range is 1.40 Å⁻¹.", "The search can still miss a lower structure. In 91 settled defects of a random sample, twelve further random starting structures at each charge that they held lowered the least energy at some Fermi level by over 0.1 eV in 11, in r²SCAN's first supercell. The median of those falls was 0.4 eV (17% of the gap), and the largest 1.9 eV. Counting unstable charges too, 27 of 424 states fell by over 0.1 eV. This record's values include no such further random structures.", "To scale any error here, 0.1 eV is 6.3% of this crystal's gap in HSE06. The tests and other runs of ours that the methods' notes cite mostly used earlier builds of the programs."], "on r²SCAN+rVV10": ["Aligned by the mean electrostatic potential, HSE06's valence-band top lies 0.25 eV below r²SCAN+rVV10's, and its conduction-band bottom 0.19 eV above r²SCAN+rVV10's, whose gap is 1.15 eV with the supercell's settings. Unless it is said below, a deep level stays put while those edges move, so its depth changes by that edge's shift.", "With r²SCAN+rVV10, VASP also relaxed the states that are stable or nearly so in a larger supercell, of 114 atoms whose images lie 13.8 Å apart, and corrected them likewise. That changed their energies by +0.01 eV at +1 and −0.01 eV at 0. In that cell they and the perfect crystal were last relaxed with four k-points in place of one, which by itself changed their energies by up to 0.01 eV. The results include those changes, while the structures are the first cell's. Any other charge takes the change of the nearest one that was repeated. Counting from the valence-band top, the first cell alone gave (+1/0) at 0.12 eV.", "Where one more hole or electron leaves the structure and the other spins much as they were, the number of such carriers that are taken to move with their band edge grows by at most one, and beyond the stable charges it doesn't fall. ", "At a charge of +1, with one unpaired electron and 35% of the atoms' spin on one Ni, it has 4 S at 2.11 to 2.16 Å. At a charge of 0, it has 4 S at 2.11 to 2.16 Å.", "Each layer's mean position in its plane was held, since in a supercell one defect can make whole layers slide, as it couldn't in a large crystal. Where Ni has a partly filled d or f shell, its levels are less sure, since r²SCAN misplaces such a shell. No run was made at a negative charge, since the search stops where PBEsol shows no level of the defect's own for more electrons, so such a state isn't ruled out.", "At a charge of +2, where it isn't stable, the last carriers may be the band's own, which only so small a cell holds near the defect. The level (+1/0) lies inside r²SCAN's own valence band, and would leave the gap if it moved with that edge to HSE06's. The level (+1/0) lies so near the valence-band top that the charge +1 may not be stable.", "The chemical potentials rest on energies at 0 K in r²SCAN+rVV10, by our DFT code, of the elements, the host and any competing phases, each relaxed within its symmetry and searched for lower magnetic states in small cells. Those phases were picked from lists of known and predicted crystals by earlier calculations and learned potentials' estimates, so one may have been missed. Unmeasured cells that seem to be only the host with a little of the guest weren't counted."], "on HSE06": ["Our DFT code then relaxed the perfect cell and four of the defect's structures in HSE06, on the same lattice but without dispersion forces. The perfect cell's atoms moved by up to 0.01 Å, which gained 0.04 eV, and the defect's structures were given the same moves beforehand. The valence-band top and the gap of 1.59 eV are HSE06's by our DFT code for the crystal's own cell, whose atoms were relaxed likewise, but on a k-mesh and with its symmetry kept. That widened the gap by 0.01 eV.", "At each structure's end our DFT code searched for a lower electronic state, with the net spin free. The atoms were held in that search, so it can miss a state that is lower only once they have moved. At a charge of +2 it found a state 0.18 eV lower, with a net moment of 0.0 μB, which isn't counted, since a carrier is in a band or a wide orbital there, which gains too much by exchange with itself in so small a cell.", "At a charge of +2 the defect was also relaxed from the structure and spin that it has in DD-RSH-CAM, which gave no clearly lower state that it holds tightly.", "With r²SCAN+rVV10, VASP also relaxed the states that are stable or nearly so in a larger supercell, of 114 atoms whose images lie 13.8 Å apart, and corrected them likewise. That changed their energies by +0.01 eV at +1 and −0.01 eV at 0. In that cell they and the perfect crystal were last relaxed with four k-points in place of one, which by itself changed their energies by up to 0.01 eV. HSE06 wasn't run in that cell, and its energies at those charges are given the same changes. Any other charge takes the change of the nearest one that was repeated.", "As the Fermi level rises through the gap, the defect's charge goes from +1 to 0. (+1/0) lies 0.39 eV above the valence-band top and 1.20 eV below the conduction-band bottom. No negative state was found to be stable in the gap.", "Counting from the valence-band top, the study from r²SCAN+rVV10's energies, in HSE06's gap of 1.58 eV on r²SCAN's structure, has (+1/0) at 0.10 eV.", "At a charge of +1, with one unpaired electron and 69% of the atoms' spin on one Ni, it has 4 S at 2.15 to 2.22 Å. At a charge of 0, it has 4 S at 2.12 to 2.16 Å and 1 W at 2.58 Å.", "The defect's own relaxation in HSE06 gained 0.01 eV at +2, 0.12 eV at +1 and 0.00 eV at 0.", "At a charge of +1 the defect can capture an electron from the conduction-band bottom, which frees 1.20 eV. The atoms then move, by 2.4 amu^½ Å in mass-weighted distance, and give 0.16 eV to phonons, so the emission peaks at 1.04 eV. By the forces that set off that motion, the phonons' mean energy is 38 meV, and so the Huang–Rhys factor is 4.2. That makes the band 0.18 eV wide at half its height in the cold, and 0.23 eV at 300 K. The two states' parabolas cross 1.7 eV up, which is the classical barrier to capture without light. Any error in HSE06's gap passes into these energies. Stiff modes rule the phonons' mean energy, so the Huang–Rhys factor is a lower bound. This isn't the light of a transition within Ni's own d or f shells, which wasn't calculated. This hybrid's light, as it's calculated here, wasn't checked against measurement.", "Each layer's mean position in its plane was held, since in a supercell one defect can make whole layers slide, as it couldn't in a large crystal. Where Ni has a partly filled d or f shell, its levels are less sure, since its starting structures and spins come from semilocal functionals, and a hybrid too can misplace such a shell. No run was made at a negative charge, since the search stops where PBEsol shows no level of the defect's own for more electrons, so such a state isn't ruled out."], "on DD-RSH-CAM": ["Our DFT code then relaxed the perfect cell and three of the defect's structures in DD-RSH-CAM, on the same lattice but without dispersion forces. The perfect cell's atoms moved by up to 0.01 Å, which gained 0.03 eV, and the defect's structures were given the same moves beforehand. The valence-band top and the gap of 1.62 eV are DD-RSH-CAM's by our DFT code for the crystal's own cell, whose atoms were relaxed likewise, but on a k-mesh and with its symmetry kept. That widened the gap by 0.01 eV. DD-RSH-CAM's share of exact exchange falls from 100% at short range to 9% at long range, which is the inverse of the crystal's electronic permittivity, and is half way between at 0.3 Å. Where a band edge is made of d levels whose shell isn't full, DD-RSH-CAM's gap can be far too wide: by 1 to 3 eV in the monoxides from MnO to NiO (Liu et al., 2020, J. Phys.: Condens. Matter 32, 015502). In our tests it is 0.7 eV too wide in TiO₂, whose shell is empty, and in LiCoO₂, whose cobalt has no moment, it is 6.5 eV where HSE06 gives 4.2.", "At each structure's end our DFT code searched for a lower electronic state, with the net spin free. The atoms were held in that search, so it can miss a state that is lower only once they have moved. At a charge of +2 the state that counts is that search's, with two unpaired electrons, and lies 1.43 eV below the state with no net spin from which the search began, which is part of its gain on relaxing.", "With r²SCAN+rVV10, VASP also relaxed the states that are stable or nearly so in a larger supercell, of 114 atoms whose images lie 13.8 Å apart, and corrected them likewise. That changed their energies by +0.01 eV at +1 and −0.01 eV at 0. In that cell they and the perfect crystal were last relaxed with four k-points in place of one, which by itself changed their energies by up to 0.01 eV. DD-RSH-CAM wasn't run in that cell, and its energies at those charges are given the same changes. Any other charge takes the change of the nearest one that was repeated.", "As the Fermi level rises through the gap, the defect's charge goes from +1 to 0. (+1/0) lies 1.54 eV above the valence-band top and 0.08 eV below the conduction-band bottom. No negative state was found to be stable in the gap.", "Counting from the valence-band top, the study from r²SCAN+rVV10's energies, in HSE06's gap of 1.6 eV, has (+1/0) at 0.10 eV. That puts (+1/0) 1.48 eV below HSE06's conduction-band bottom.", "At a charge of +1, with one unpaired electron and 83% of the atoms' spin on one Ni, it has 4 S at 2.17 to 2.25 Å. At a charge of 0, it has 4 S at 2.12 to 2.17 Å and 1 W at 2.58 Å.", "The defect's own relaxation in DD-RSH-CAM gained 1.55 eV at +2, 0.30 eV at +1 and 0.01 eV at 0.", "Each layer's mean position in its plane was held, since in a supercell one defect can make whole layers slide, as it couldn't in a large crystal. Where Ni has a partly filled d or f shell, its levels are less sure, since its starting structures and spins come from semilocal functionals, and a hybrid too can misplace such a shell. No run was made at a negative charge, since the search stops where PBEsol shows no level of the defect's own for more electrons, so such a state isn't ruled out."]}, "run_times": ["HSE06 single point, with a search for lower states, in our DFT code, 2 runs (54 to 55 atoms): 9 to 15 s each on one H200.", "HSE06 relaxation, with a search for lower states, in our DFT code, 5 runs (54 to 55 atoms): 11 to 29 s each on one H200.", "HSE06 band edges of the host in our DFT code, 2 runs (6 atoms): 8 to 13 s each on 16 vCPUs (Intel Xeon).", "HSE06 relaxation of the host's own cell in our DFT code (6 atoms): 15 s on 8 vCPUs (AMD EPYC).", "DD-RSH-CAM single point, with a search for lower states, in our DFT code (54 atoms): 31 s on one H200.", "DD-RSH-CAM relaxation, with a search for lower states, in our DFT code, 5 runs (54 to 55 atoms): 13 to 89 s each on one H200.", "DD-RSH-CAM band edges of the host in our DFT code, 2 runs (6 atoms): 8 to 11 s each on 16 vCPUs (Intel Xeon).", "DD-RSH-CAM relaxation of the host's own cell in our DFT code (6 atoms): 13 s on 8 vCPUs (AMD EPYC).", "HSE06 single point of a reference in our DFT code (1 atoms): 94 s on 8 vCPUs (AMD EPYC).", "r²SCAN+rVV10 single point, with a search for lower states, in our DFT code, 3 runs (54 to 55 atoms): 53 to 68 s each on 8 vCPUs (Intel Xeon).", "r²SCAN+rVV10 single point of a reference in our DFT code (1 atoms): 5 s on 8 vCPUs (AMD EPYC).", "G₀W₀ of the host in our DFT code (6 atoms): 14 s on 16 vCPUs (Intel Xeon).", "G₀W₀ of a doped supercell in our DFT code (55 atoms): 85 s on 16 vCPUs (Intel Xeon)."]}